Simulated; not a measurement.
{"step": "vtms* → Si(CH3)2(CHCH2)* + CH3*", "abbreviations": {"vtms": "vinyltrimethylsilane, SiC5H12"}, "face": "θ-CuAl₂(101)", "about": "Part of a network of reactions for the thermal atomic layer deposition of CuAl2 on itself. The slab was cut from the crystal at rev-vdW-DF2's lattice (a = 6.044, c = 4.870 Å), and is 6.3 Å thick, with its lowest 42% of atoms held and Al and Cu outermost. In rev-vdW-DF2 its surface energy is 20% above that of the lowest face that was tried, (001), at chemical potentials midway between those of the film's equilibria with its two neighbouring solids. In rev-vdW-DF2's tests of this slab with Cl, CO and an adatom, a finer k-mesh than the energies' moved an energy of adsorption by up to 0.03 eV (2.5%), a wider cell (where the site was the same) by 0.01 eV (1.1%), and more held layers by 0.11 eV (10.4%), where the percentages are of those energies' mean size. By rev-vdW-DF2's static energies this ending would take up more Al even at the film's Al-poor limit, so a lone fragment here binds to a face that would probably be partly covered. The film is taken to be this form of the crystal, though it may grow in another, or be amorphous.", "method": "Plane-wave PAW DFT in our DFT code. rev-vdW-DF2 made the structures and vibrations, from starts that learned potentials proposed, and r²SCAN+rVV10, optB88-vdW and RPBE are single points on those structures. optB88-vdW is close kin to rev-vdW-DF2, so their agreement shows little, and RPBE has no dispersion, so it binds large fragments too weakly. A star marks what is adsorbed. Each fragment is alone in its cell on a clean face, where a film that grows is crowded and rough. Energies are electronic, with no zero-point energy unless they say so. The slab is Al48Cu24, with its lowest 30 atoms held, in a cell of 1.41 nm² by 25 Å, with a dipole correction. Its k-mesh is 2×2 shifted for structures and 3×3 shifted for energies, which are extrapolated from a Gaussian smearing of 0.2 eV. Each energy had a search for lower electronic states. rev-vdW-DF2's also tested for a magnet, and the other methods have spin only where it found one. Wavenumbers are with the slab held still, so by the reduced mass the stretch of a bond to one of its atoms is too low, by up to about half where that atom is much the lighter. Reactants and products are each at their lowest found, and apart, from runs that aren't among those timed here. For a metal complex that any cycle doses, a whole silane, H2, O2, O3 and N2O, that is only among the forms in which it lands from the gas. Free molecules and solids were relaxed in rev-vdW-DF2 too, in cells and meshes of their own, and each method has one cutoff for them and the slab. Atoms count as bonded within 1.22 times the sum of their covalent radii plus 0.1 Å, and hollows of different stacking aren't told apart.", "search": "The learned potential PET-MAD began 18 scans and 40 guesses with the bonds half made, and refined the lowest, which it also tried at 24 other places. Another learned potential climbed from 32 copies of the lowest tops. DFT tried 3 of the lowest paths, and a lower one may exist. Moves between sites and conformers are taken to be faster than the step. One calculator jumped between all these structures, which is the likely cause of any warning on its trajectory's energy.", "known_errors": ["Against 15 barriers of small molecules on Ru, Rh, Ir and NiAl, derived from measurements (three are those of functionals that match molecular beams, one of them RPBE), the mean absolute error was 0.41 eV (46% of the mean size) in rev-vdW-DF2, 0.50 (55%) in r²SCAN+rVV10, 0.35 (39%) in optB88-vdW and 0.16 (18%) in RPBE. On average rev-vdW-DF2 put the 7 from the gas 0.56 eV (77%) too low, the 5 splittings on the surface 0.29 eV (31%) too low and the 3 recombinations 0.28 eV (22%) too high. In rev-vdW-DF2, 29 differences between them of over 0.2 eV (0.87 on average) were 58% off, and 86% had the right sign. So rev-vdW-DF2 missed our pass mark (0.2 eV and 25%, with differences under 50% off and 85% right in sign). RPBE met it. Trends between faces are barely tested. No measured case had a halogen, a precursor or a large ligand, or was on Mo or a silicide.", "A random 162 steps were searched again on PET-MAD alone, about three times as hard and from another seed. In rev-vdW-DF2 its top was over 0.1 eV lower (about 14% of a typical barrier) in 24, and that much higher in 11. Only 10 of the lower ones were converged saddles that lead to the products, and those were at most 0.5 eV lower.", "As a test of the program alone, VASP made r²SCAN+rVV10 single points on the same structures for 1099 steps of smaller fragments without spin. Its barriers differed from our DFT code's by a mean 0.004 eV (0.6% of their mean size), and by at most 0.03."], "outcome": "The top is a saddle that was converged on DFT's forces, with a negative curvature along its mode. DFT relaxations from its two sides gave the structures before and after it. Those could stop at 0.05 eV/Å, so either may be a shelf and no true minimum.", "top_above_the_reactants_eV": {"rev-vdW-DF2": 1.44, "r²SCAN+rVV10": 1.28, "optB88-vdW": 1.55, "RPBE": 1.65, "range": "0.37 eV, 25% of their mean size (0.27 eV without RPBE)"}, "top_above_the_free_molecule_eV": {"rev-vdW-DF2": 0.55, "r²SCAN+rVV10": 0.26, "optB88-vdW": 0.57, "RPBE": 1.82, "range": "1.56 eV, 195% of their mean size (0.31 eV without RPBE)", "signs": "agree"}, "reaction_energy_eV": {"rev-vdW-DF2": 0.2, "r²SCAN+rVV10": 0.04, "optB88-vdW": 0.24, "RPBE": 0.37, "range": "0.33 eV, 155% of their mean size (0.20 eV without RPBE)", "signs": "agree"}, "rates": {"about": "By transition-state theory, at kT/h over the highest in free energy of the top and the two sides, with no tunnelling, diffusion or count of equivalent paths. Where two fragments meet, a constant is per site, and is to be multiplied by both coverages. The adsorbate's atoms vibrate harmonically on a rigid slab, with imaginary modes and those under 50 cm⁻¹ raised to that, which understates the entropy of what is loosely bound.", "°C": [200, 300, 400], "forward": {"rev-vdW-DF2_zero_point_change_to_the_top_eV": -0.05, "rev-vdW-DF2_prefactor_over_the_top_at_300_°C_per_s": "7.7e+12", "log10_rate_constant_per_s": {"rev-vdW-DF2": [-2.0, 0.6, 2.5], "r²SCAN+rVV10": [-0.4, 2.0, 3.7], "optB88-vdW": [-3.2, -0.3, 1.7], "RPBE": [-4.2, -1.2, 0.9], "range": [3.8, 3.2, 2.8], "range_without_RPBE": [2.8, 2.3, 2.0]}}, "backward": {"rev-vdW-DF2_zero_point_change_to_the_top_eV": 0.0, "rev-vdW-DF2_prefactor_over_the_top_at_300_°C_per_s": "6.7e+12", "log10_rate_constant_per_s": {"rev-vdW-DF2": [-0.4, 1.9, 3.5], "r²SCAN+rVV10": [-0.4, 1.9, 3.5], "optB88-vdW": [-1.1, 1.3, 3.1], "RPBE": [-0.8, 1.6, 3.3], "range": [0.7, 0.6, 0.4], "range_without_RPBE": [0.7, 0.6, 0.4]}}, "from_the_gas": {"about": "Of an ideal gas that is trapped at every collision, and then either leaves or takes this step, on 15 sites a nm².", "collisions_per_site_and_s_at_10_Pa": [8100.0, 7300.0, 6800.0], "log10_chance_per_collision": {"rev-vdW-DF2": [-10.9, -9.8, -9.1], "r²SCAN+rVV10": [-7.8, -7.3, -6.9], "optB88-vdW": [-11.1, -10.0, -9.2], "RPBE": [-24.4, -21.0, -18.5], "range": [16.6, 13.7, 11.6], "range_without_RPBE": [3.3, 2.7, 2.3]}}}, "in_rev-vdW-DF2": {"apart": {"vtms*": "C to 1 Al (×2)", "Si(CH3)2(CHCH2)*": "C to 1 Al (×2); Si to 1 Al and 1 Cu", "CH3*": "C to 1 Al"}, "along_the_path": {"before": {"eV_against_the_top_on_the_structures_mesh": -1.14, "parting_Si6–C11_Å": 1.89, "bonded": "C to 1 Al; C to 1 Cu"}, "top": {"eV_against_the_top_on_the_structures_mesh": 0.0, "parting_Si6–C11_Å": 2.48, "bonded": "C to 1 Al (×2); C to 1 Cu"}, "after": {"eV_against_the_top_on_the_structures_mesh": -1.18, "parting_Si6–C11_Å": 3.97, "bonded": "C to 1 Al (×2); Si to 1 Al and 1 Cu"}}, "at_the_top": {"bonds_to_the_slab_Å": {"C1–Al(s)": [2.0], "C4–Cu(s)": [2.08], "C11–Al(s)": [2.08]}, "own_bonds_Å": {"C1–C4": 1.52, "C4–Si6": 1.8, "Si6–C7": 1.87, "Si6–C15": 1.87}, "bader_charge_e": -1.12, "bader_charges_e": {"C1": -0.61, "C4": -1.05, "Si6": 2.57, "C7": -0.74, "C11": -0.78, "C15": -0.73}, "work_function_eV": {"clean": 4.6, "with_it": 3.78}, "d_band_centre_of_the_bonded_atoms_when_clean_eV": -3.3, "largest_move_of_a_slab_atom_Å": 0.65, "wavenumbers_cm-1": "243i 41 62 76 82 93 102 124 166 172 198 254 286 319 358 385 511 528 577 600 603 681 717 728 767 787 797 847 971 1022 1046 1184 1229 1240 1247 1357 1367 1371 1396 1398 1402 1410 2773 2894 2927 2939 2940 2943 2959 2995 3009 3024 3028 3030", "structure_Å": "C1 0.00 0.00 1.75; H2 -0.65 0.41 2.54; H3 1.03 0.33 1.95; C4 -0.11 -1.51 1.63; H5 -1.14 -1.89 1.56; Si6 0.96 -2.63 2.55; C7 0.09 -4.16 3.18; H8 -0.40 -4.70 2.36; H9 0.76 -4.86 3.70; H10 -0.70 -3.84 3.89; C11 2.92 -3.96 1.82; H12 3.85 -3.38 1.71; H13 3.15 -5.04 1.61; H14 2.70 -4.00 2.89; C15 2.14 -1.71 3.68; H16 2.92 -1.19 3.11; H17 2.63 -2.37 4.41; H18 1.56 -0.95 4.23; Al(s) -0.54 0.68 -0.05; Cu(s) 0.50 -1.99 -0.30; Al(s) 2.12 -3.76 -0.09"}}, "notes": ["vtms* is taken as it lands from the gas, with no full bond from its Si to the slab. A form with one may be much lower, and may be the one in which it lands on another face.", "In RPBE the reactant lies above the free molecule at this structure, so that method's rates here mean little."], "run_times": ["a search for a fragment's poses with the learned potential PET-MAD (90 atoms): 865 s on 16 vCPUs (AMD EPYC).", "a search for a step's saddles with the learned potential PET-MAD (90 atoms): 1,719 s on 16 vCPUs (AMD EPYC).", "rev-vdW-DF2 search for a saddle and its ends in our DFT code, with the learned potential PET-MAD choosing the steps, 2 runs (90 atoms): 694 to 885 s each on 16 vCPUs (AMD EPYC).", "rev-vdW-DF2 relaxation of a slab in our DFT code (72 atoms): 53 s on 16 vCPUs (Intel Xeon).", "rev-vdW-DF2 single point on a slab in our DFT code, with a search for lower electronic states, 3 runs (72 to 90 atoms): 18 to 772 s each on 16 vCPUs (AMD EPYC, Intel Xeon).", "r²SCAN+rVV10 single point on a slab in our DFT code, with a search for lower electronic states, 2 runs (72 to 90 atoms): 255 to 322 s each on 16 vCPUs (Intel Xeon).", "optB88-vdW single point on a slab in our DFT code, with a search for lower electronic states, 2 runs (72 to 90 atoms): 32 to 62 s each on 16 vCPUs (Intel Xeon).", "RPBE single point on a slab in our DFT code, with a search for lower electronic states, 2 runs (72 to 90 atoms): 27 to 50 s each on 16 vCPUs (AMD EPYC).", "searches for saddles and their ends with a learned potential, and not DFT (90 atoms): 25 s on one shared H100.", "rev-vdW-DF2 force constants of an adsorbate by finite differences in our DFT code, 3 runs (90 atoms): 645 to 967 s each on 16 vCPUs (AMD EPYC, Intel Xeon)."]}